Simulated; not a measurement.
{"formula": "TiS2", "space_group": "P-3m1", "property": "relaxed structure and ground state", "method": {"name": "PBE0", "program": "dft", "in_general": "The crystal is relaxed with density functional theory in a plane-wave PAW code, using PBE0, a hybrid functional with a quarter of exact exchange, with spin. DFT starts from a learned potential's guess (PET-MAD or PET-OMat) where that lies near the starting structure, and from the starting structure too where the guess goes far. A few collinear magnetic orders are tried wherever a moment survives, and the relaxation keeps the starting symmetry unless such an order lowers it. All this is at 0 K, for perfectly ordered crystals, without zero-point energy, spin–orbit coupling, a Hubbard U or long-range dispersion forces. Here r²SCAN relaxes each crystal first and searches its magnetic orders. PBE0 then relaxes it again on a coarser k-mesh, and its energy is corrected to the usual mesh by the change that r²SCAN shows between the two. In HSE06, where we tested it, that leaves an error of about 2 meV per atom in an insulator, and up to 20 in a metal. Where both functionals give a crystal no moments and a gap of over 0.15 eV, and r²SCAN shows that the coarser mesh displaces its structure, that is corrected in the same way.", "caveats": ["PBE0 is meant for wide gaps. In our tests, those that it put under 5 eV were 0.5 eV too wide on average, though ZnO's and AgCl's were a little too narrow."]}, "structure": {"cell": {"a": 3.412, "c": 6.548}, "sites": [["Ti", "1a", 0, 0, 0], ["S", "2d", "1/3", "2/3", 0.213]], "relaxed_in": "PBE0", "starting_structure": "a measured one from the Crystallography Open Database", "before_relaxation": {"space_group": "P-3m1", "cell": {"a": 3.412, "c": 5.695}, "sites": [["Ti", "1a", 0, 0, 0], ["S", "2d", "1/3", "2/3", 0.25]]}}, "values": {"volume_Å3_per_atom": 22.0, "density_g_per_cm3": 2.82, "band_gap_eV": 1.38, "least_direct_gap_eV": 1.78, "magnetic_order": "none"}, "measured": ["Measured at an unlisted temperature: a = 3.412 Å and c = 5.695 Å (Ehrlich, Zeitschrift für anorganische und allgemeine Chemie 260, 1, 1949; COD 1537865). The relaxed volume is 15.0% larger. In the measured cell, the relaxed fractional coordinates put every atom within 0.22 Å of its measured place."], "notes_on_the_results": {"notes": ["Relaxed TiS₂: space group P-3m1, 3 atoms in the primitive cell, 22.00 Å³ per atom, 2.82 g/cm³", "Neighbours: Ti has 6 S at 2.41 Å [TiS₆ octahedron]. S has 3 Ti at 2.41 Å. The shortest Ti–Ti distance is 3.41 Å.", "The strongest bonds, judged by their lengths, form layers, and the shortest contact between those is S–S at 4.24 Å.", "Formation energy: −1.470 eV per atom, from ω-Ti (space group P6/mmm; PBE0 puts this form 12 meV per atom lower than hcp Ti) and orthorhombic S₈ (space group Fddd).", "Magnetism: no moments. No lower state with moments came from a search in r²SCAN, or from a start with high spins in PBE0.", "r²SCAN had relaxed the crystal to 20.20 Å³ per atom.", "Band gap (PBE0): 1.38 eV, indirect, from Γ to L. The least direct gap is 1.78 eV, at Γ. On this structure r²SCAN's gap is 0.26 eV, and its least direct gap is 0.63 eV. PBE0 is meant for wide gaps. In our tests, those that it put under 5 eV were 0.5 eV too wide on average, though ZnO's and AgCl's were a little too narrow."]}, "run_times": {"this_calculation": ["r²SCAN single point, 8 runs: from 3 s (3 atoms, 196 k-points, spin-polarised) to 5 s (6 atoms, 144 k-points, spin-polarised, light settings) on 4 vCPUs (AMD EPYC), summing to 28 s.", "r²SCAN relaxation, 2 runs (3 atoms): 5 s (375 k-points, 7 steps) and 5 s (847 k-points, 3 steps) on 4 vCPUs (AMD EPYC).", "PBE0 single point, 3 runs (3 atoms): from 4 s (196 k-points) to 14 s (196 k-points, spin-polarised) on 16 vCPUs, summing to 22 s.", "PBE0 single point, 2 runs (3 atoms, 196 k-points): 6 s and 18 s (spin-polarised) on 16 vCPUs (AMD EPYC).", "PBEsol+U single point (3 atoms, 75 k-points, spin-polarised): 2 s on 4 vCPUs (AMD EPYC).", "PBE0 relaxation, 2 runs (3 atoms, 196 k-points): 15 s (2 steps) and 39 s (10 steps) on 16 vCPUs (Intel Xeon).", "r²SCAN single point with band energies, 2 runs (3 atoms, 405 k-points): 4 s (bands at 212 k-points) and 4 s (bands at 21 k-points) on 4 vCPUs (AMD EPYC).", "PBE0 single point with band energies (3 atoms, 243 k-points, bands at 2 k-points): 6 s on 16 vCPUs (AMD EPYC).", "Together these used 31 vCPU-minutes."]}}